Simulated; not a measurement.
{"formula": "Al2CrS4", "space_group": "I-4", "property": "electric field gradients and quadrupole couplings", "method": {"name": "r²SCAN", "program": "dft", "known_error": "In our tests on 74 crystals, none a known magnet or with a U, 83 quadrupole couplings lay typically 10% from the measured ones, but small ones can be far off, and in four salts with nearly degenerate d orbitals Fe's Mössbauer splittings were mostly 1.6 to 3 times too large."}, "notes": ["The gradients are for atoms at rest. Vzz is the tensor's principal value of largest size. A coupling is the size of eQVzz/h, for the isotope's tabulated quadrupole moment Q (Stone, IAEA, INDC(NDS)-0833, 2021). A site's number counts its element's sites in the structure's order.", "The gradients are those of the magnetic state, whose order, uneven filling of the orbitals or slight distortion can give a site a gradient or an asymmetry that the structure's symmetry forbids. Where it makes a site's atoms differ, the largest is given. An NQR line leaves out the hyperfine field of that order, which would split it.", "The remaining notes are on the crystal's structure and ground state.", "r²SCAN can choose the wrong magnetic order, or give one to a crystal that really has none."], "caution": "The crystal's structure or ground state is in some doubt; see the notes after the results.", "structure": {"cell": {"a": 5.701, "c": 9.43}, "sites": [["Al", "2a", 0, 0, 0], ["Al", "2c", 0, 0.5, 0.25], ["Cr", "2b", 0, 0, 0.5], ["S", "8g", 0.2265, 0.2494, 0.1253]], "relaxed_in": "r²SCAN", "starting_structure": "a calculated one from the Alexandria database"}, "values": {"sites": {"Al1": {"Vzz_1e21_V_per_m2": 1.04, "asymmetry": 0.01, "Vzz_axis": "along c", "isotope": "27Al", "quadrupole_coupling_size_MHz": 3.68, "highest_NQR_line_MHz": 1.1}, "Al2": {"Vzz_1e21_V_per_m2": 0.4, "asymmetry": 0.0, "Vzz_axis": "along c", "isotope": "27Al", "quadrupole_coupling_size_MHz": 1.42, "highest_NQR_line_MHz": 0.425}, "Cr": {"Vzz_1e21_V_per_m2": -4.62, "asymmetry": 0.0, "isotope": "53Cr", "quadrupole_coupling_size_MHz": 16.7, "highest_NQR_line_MHz": 8.37}, "S": {"Vzz_1e21_V_per_m2": -6.51, "asymmetry": 0.42, "isotope": "33S", "quadrupole_coupling_size_MHz": 10.9, "highest_NQR_line_MHz": 5.63}}}, "ground_state": {"method": "r²SCAN", "program": "dft", "energy_above_hull_meV_per_atom": 64, "magnetic_order": "antiferromagnetic"}, "notes_on_the_results": {"notes": ["By Löwdin's projections, Al1's p orbital along the axis of Vzz holds 0.50 electrons, and the two across it 0.54 each on average; Al2's p orbital along the axis of Vzz holds 0.54 electrons, and the two across it 0.55 each on average. These counts move charge from anions to cations, so they compare only between sites with like neighbours, and to about 0.03 electron. In our tests an imbalance of under 0.2 electron followed the gradient poorly.", "The remaining notes are on the crystal's structure and ground state.", "Another structure of this formula, one from the Materials Project in space group Imma, lies 31 meV per atom below the crystal.", "Without a U, the gap in r²SCAN of a compound with moments on an open d shell can be several times too narrow."]}, "run_times": {"this_property": ["r²SCAN single point with electric field gradients (14 atoms, 128 k-points, spin-polarised): 53 s on 16 vCPUs (AMD EPYC).", "r²SCAN single point (14 atoms, 128 k-points, spin-polarised): 50 s on 16 vCPUs (AMD EPYC).", "Together these used 27 vCPU-minutes."]}}